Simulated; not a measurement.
{"formula": "AcBi3S6", "space_group": "P2_1/m", "property": "electric field gradients and quadrupole couplings", "method": {"name": "r²SCAN+rVV10", "program": "dft", "known_error": "In our tests on 74 crystals, 83 quadrupole couplings of various elements lay typically 10% from the measured ones, and within 25% four times in five, though small ones can be far off."}, "notes": ["The gradients are for atoms at rest. Vzz is the tensor's principal value of largest size. A coupling is the size of eQVzz/h, for the isotope's tabulated quadrupole moment Q (Stone, IAEA, INDC(NDS)-0833, 2021, and for Bi arXiv:2503.19488). A site's number counts its element's sites in the structure's order. The gradients are calculated with harder PAW data than usual, which can change the gradients at elements other than Bi by about a tenth.", "Spin–orbit coupling is left out, which can move the gradients at and beside Bi. In our tests it moved some heavy elements' by next to nothing, and Bi's in Bi₂Se₃ by over half.", "The remaining notes are on the crystal's structure and ground state.", "Without spin–orbit coupling, the gap in r²SCAN+rVV10 of a compound of Pb, Bi or Po can be far wider than the real one, as it is in PbTe and Bi₂Te₃.", "With spin–orbit coupling a gap in r²SCAN+rVV10 is usually too narrow, so it needn't be nearer the real one than the gap without."], "caution": "Some of these results are doubtful; see the notes after them.", "values": {"sites": {"Bi1": {"Vzz_1e21_V_per_m2": -6.98, "asymmetry": 0.7, "Vzz_axis": "towards a neighbouring S", "isotope": "209Bi", "quadrupole_coupling_size_MHz": 71.3, "highest_NQR_line_MHz": 11.4}, "Bi2": {"Vzz_1e21_V_per_m2": 8.66, "asymmetry": 0.35, "Vzz_axis": "at 63° to its shortest bond (to S)", "isotope": "209Bi", "quadrupole_coupling_size_MHz": 88.3, "highest_NQR_line_MHz": 14.6}, "Bi3": {"Vzz_1e21_V_per_m2": -14.1, "asymmetry": 0.82, "Vzz_axis": "at 25° to its shortest bond (to S)", "isotope": "209Bi", "quadrupole_coupling_size_MHz": 144, "highest_NQR_line_MHz": 22.7}, "Ac": {"Vzz_1e21_V_per_m2": -12.6, "asymmetry": 0.27}, "S1": {"Vzz_1e21_V_per_m2": -2.72, "asymmetry": 0.52, "isotope": "33S", "quadrupole_coupling_size_MHz": 4.57, "highest_NQR_line_MHz": 2.38}, "S2": {"Vzz_1e21_V_per_m2": -4.81, "asymmetry": 0.27, "isotope": "33S", "quadrupole_coupling_size_MHz": 8.07, "highest_NQR_line_MHz": 4.08}, "S3": {"Vzz_1e21_V_per_m2": -5.09, "asymmetry": 0.34, "isotope": "33S", "quadrupole_coupling_size_MHz": 8.55, "highest_NQR_line_MHz": 4.36}, "S4": {"Vzz_1e21_V_per_m2": 3.48, "asymmetry": 0.72, "isotope": "33S", "quadrupole_coupling_size_MHz": 5.85, "highest_NQR_line_MHz": 3.17}, "S5": {"Vzz_1e21_V_per_m2": -10.2, "asymmetry": 0.36, "isotope": "33S", "quadrupole_coupling_size_MHz": 17.1, "highest_NQR_line_MHz": 8.73}, "S6": {"Vzz_1e21_V_per_m2": 4.18, "asymmetry": 0.46, "isotope": "33S", "quadrupole_coupling_size_MHz": 7.01, "highest_NQR_line_MHz": 3.63}}}, "structure": {"cell": {"a": 11.604, "b": 4.088, "c": 11.766, "beta": 107.63}, "sites": [["Bi", "2e", 0.0551, 0.25, 0.1645], ["Bi", "2e", 0.3445, 0.25, 0.9042], ["Bi", "2e", 0.814, 0.25, 0.5206], ["Ac", "2e", 0.4545, 0.25, 0.3059], ["S", "2e", 0.0256, 0.25, 0.3835], ["S", "2e", 0.0996, 0.25, 0.9259], ["S", "2e", 0.3816, 0.25, 0.5353], ["S", "2e", 0.5745, 0.25, 0.8969], ["S", "2e", 0.6994, 0.25, 0.2486], ["S", "2e", 0.7572, 0.25, 0.7247]], "relaxed_in": "r²SCAN+rVV10", "starting_structure": "a calculated one from the Open Quantum Materials Database"}, "ground_state": {"method": "r²SCAN+rVV10", "program": "dft", "energy_above_hull_meV_per_atom": 0, "magnetic_order": "none"}, "notes_on_the_results": {"notes": ["By Löwdin's projections, Bi1's p orbital along the axis of Vzz holds 0.73 electrons, and the two across it 0.71 each on average; Bi2's p orbital along the axis of Vzz holds 0.70 electrons, and the two across it 0.72 each on average; Bi3's p orbital along the axis of Vzz holds 0.73 electrons, and the two across it 0.69 each on average. These counts move charge from anions to cations, so they compare only between sites with like neighbours, and to about 0.03 electron. In our tests an imbalance of under 0.2 electron followed the gradient poorly.", "Where the asymmetry is near 1, Vzz's sign and axis say little."]}, "run_times": {"this_property": ["r²SCAN+rVV10 single point with electric field gradients (20 atoms, 84 k-points, 800 eV cutoff): 71 s on 16 vCPUs (Intel Xeon).", "r²SCAN+rVV10 single point (20 atoms, 84 k-points): 42 s on 16 vCPUs (Intel Xeon).", "Together these used 30 vCPU-minutes."]}}